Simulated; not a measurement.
{"material": "amorphous SiO₂/largely crystalline HfO₂ with an oxide layer of 75% Al and 25% Hg", "family": "dipole layers between amorphous silica and largely crystalline hafnia", "design": {"dopant": "Al", "codopant": "Hg", "share": 25}, "added_cations_1e14_per_cm2": {"Al": 5.44, "Hg": 1.81}, "method": "Learned potentials made this structure. NEP89 quenched the two films, and PET-MAD relaxed them, and then, with every mass set to 25 u, melted the middle of the stack at 5000 K, held it at 3200 K for 4.5 ps, cooled it to 1400 K in 9 ps and then to 100 K, and relaxed it. r²SCAN at 500 eV (PAW, Γ point, dipole correction) then relaxed it for up to 12 steps, towards 0.12 eV/Å. Atoms tagged 0 stayed where the potentials put them, and those tagged 2 moved as one body. The undoped stacks' and crystalline oxides' values were calculated beforehand in the DFT code, with the same PAW files. A threshold shift is the vacuum step of a blank, which is the same stack with a layer of HfO₂, less this stack's.", "check_against_measurements": "This method missed its check: for six elements, differences between mean shifts were 0.32 V off, where 0.25 was allowed and predicting no change gives 0.44. That supports a large change's direction, and not its size. The other quantities are unchecked. Measured with Al alone, in other stacks: +40 mV for each 10¹⁴/cm² (Suarez-Segovia et al., IEEE Electron Device Letters), and +0.12 V for 0.56 nm of its oxide (Zheng et al., IEEE Transactions on Electron Devices, 2022). No measured shift was compared for Hg.", "limits": "There is no silicon channel, gate metal or fixed charge, and the layer was put at the interface by hand. The potentials have no explicit long-range electrostatics. PET-MAD's energies favour large dipoles more than r²SCAN's do, so it probably exaggerates differences between layers. The slab's free faces can set its gap. The melt's height is fixed by an assumed volume for each oxide, which the added thickness mostly repeats.", "note": "This is one small glass. Its step scatters from glass to glass by 0.6 to 1.2 V, depending on the layer, so only the mean of many is a prediction. A state's shares are as the DFT code divides it among the atoms, and another division would give other shares.", "zero_of_the_shifts": "The blank only adds HfO₂ to HfO₂, which should shift nothing, yet its vacuum step lies 0.26 ± 0.05 V from that of the stack with no layer, for an unknown cause. So the zero of these shifts is unsure by about that much, and those from the blank were mostly more negative than the measured ones.", "threshold_shift_of_all_cells_V": {"mean": -0.363, "standard_error": 0.088, "cells": 101, "mean_from_the_stack_with_no_layer": -0.082}, "r2SCAN": {"vacuum_step_hafnia_less_silica_eV": 0.483, "slab_gap_eV": 1.619, "highest_filled_state_shares": {"O": 0.95, "Si": 0.0, "Hf": 0.05, "Al": 0.0, "Hg": 0.0}, "lowest_empty_state_shares": {"O": 0.46, "Si": 0.04, "Hf": 0.0, "Al": 0.01, "Hg": 0.49}, "threshold_shift_V": -1.75, "largest_force_left_eV_per_angstrom": 0.126, "dopants": {"Al": {"effective_coordination_number": 4.35, "oxygen_bond_angstrom": 1.816, "share_of_its_oxygens_on_Si": 0.26, "share_of_its_oxygens_on_Hf": 0.78}, "Hg": {"effective_coordination_number": 2.56, "oxygen_bond_angstrom": 2.126, "share_of_its_oxygens_on_Si": 0.67, "share_of_its_oxygens_on_Hf": 0.33}}, "Si_O_Si_bridges": 43, "oxygens_on_one_Si": 10, "O_O_bonds": 0}, "structure_from_the_learned_potentials": {"cell_angstrom": [10.5, 10.5, 29.0], "elements": "O O Si O O O O O O Si Si O Si Si Si O O O Si O O O Si O O O Si Si O O Si O O O Si O Si O O Si O O O O O Si O Si O Si Si O O Si Si Si O O O O O Si O O O O Si Si O O O O Hf O O Hf Hf O O Hf O O O Hf O O O O O O O O O Hf O O O Hf Hf O O Hf O Hf O O Hf O Hf O Hf O O O Hf O Hf Hf O O O O O Hf Hf O Hf Hf Hf Hf O O O O O O Hf O O O O Hf O O Al O O O Hg O O O O O Al O Al Al O O Al Al Hg", "tags": "0111101110000010111110111110000101101110001000100110001101101110110101012112212111112221121122221122211112222121211112222211211211111122112222221111111111111111111", "positions_angstrom": [[4.499, 5.243, 8.292], [2.11, 2.477, 9.74], [5.678, 7.138, 13.982], [5.798, 1.714, 12.748], [1.329, 8.458, 11.021], [5.368, 9.921, 8.122], [7.008, 7.166, 13.041], [9.333, 0.162, 10.323], [0.941, 5.614, 15.113], [0.792, 3.009, 8.943], [7.914, 2.068, 6.668], [8.447, 5.785, 8.802], [2.76, 0.124, 5.928], [0.438, 2.083, 6.158], [7.756, 6.54, 10.054], [2.792, 8.955, 5.514], [0.412, 7.17, 13.093], [8.122, 8.142, 10.02], [1.583, 6.417, 13.913], [8.314, 5.769, 11.405], [9.35, 8.844, 12.16], [0.823, 3.657, 5.773], [2.957, 8.517, 10.893], [5.97, 1.22, 10.112], [3.342, 10.142, 14.975], [8.069, 2.072, 11.534], [0.295, 0.785, 13.742], [3.788, 9.513, 8.316], [1.086, 4.467, 8.224], [6.609, 2.054, 5.663], [2.963, 7.455, 6.345], [6.138, 6.435, 9.98], [4.731, 3.863, 6.038], [1.88, 1.892, 18.189], [4.606, 5.948, 9.778], [4.02, 1.155, 5.509], [3.79, 5.088, 12.481], [0.955, 9.818, 13.302], [3.455, 8.986, 12.36], [8.201, 5.135, 7.345], [9.337, 1.757, 5.915], [6.716, 5.608, 6.776], [0.081, 1.569, 12.286], [8.079, 3.522, 7.372], [2.84, 0.066, 7.547], [6.01, 0.874, 8.538], [4.24, 4.836, 10.932], [5.057, 2.26, 6.196], [9.622, 5.495, 6.574], [9.545, 1.661, 11.008], [6.71, 1.166, 11.565], [3.342, 8.028, 7.822], [1.396, 0.926, 5.468], [5.08, 5.308, 6.763], [0.428, 8.594, 12.372], [7.776, 5.68, 12.928], [7.493, 1.018, 7.859], [1.319, 1.48, 14.767], [4.63, 6.236, 13.182], [1.676, 6.366, 6.362], [3.612, 7.138, 10.324], [3.444, 8.89, 13.978], [10.02, 2.8, 9.952], [4.261, 6.503, 5.965], [3.429, 9.668, 9.884], [6.748, 4.474, 13.298], [0.707, 5.04, 6.712], [8.451, 9.429, 10.951], [0.707, 1.94, 7.74], [2.259, 5.479, 12.748], [5.08, 1.998, 7.809], [6.794, 0.096, 14.936], [9.052, 4.628, 21.993], [5.441, 4.748, 19.928], [2.23, 7.308, 19.493], [3.801, 2.041, 23.099], [7.301, 2.042, 23.101], [8.112, 7.452, 18.918], [5.55, 5.99, 23.474], [5.238, 10.414, 16.19], [1.951, 10.255, 19.883], [5.039, 8.579, 14.281], [7.29, 3.637, 18.262], [7.344, 9.204, 18.861], [0.297, 8.764, 21.717], [9.053, 3.186, 23.523], [3.8, 8.764, 21.714], [5.761, 3.392, 15.486], [9.394, 0.546, 14.486], [3.804, 6.042, 21.515], [8.891, 5.428, 16.867], [9.679, 7.883, 15.501], [7.295, 8.762, 21.716], [9.045, 9.876, 22.0], [7.298, 6.044, 21.515], [9.046, 0.742, 23.473], [0.626, 4.475, 17.926], [0.467, 6.04, 19.327], [5.548, 9.88, 22.003], [7.305, 3.514, 21.707], [2.05, 3.183, 23.517], [0.116, 0.787, 19.327], [9.849, 2.506, 19.664], [2.215, 0.804, 16.449], [9.136, 5.056, 19.709], [0.301, 6.044, 21.514], [5.553, 4.63, 21.992], [5.549, 0.745, 23.48], [0.297, 7.287, 23.103], [6.06, 8.816, 17.117], [3.799, 7.288, 23.103], [1.065, 9.685, 17.155], [9.044, 8.432, 23.528], [3.636, 4.339, 17.881], [7.144, 5.676, 19.264], [6.109, 6.593, 15.408], [5.312, 3.101, 17.663], [0.299, 2.041, 23.097], [2.048, 5.988, 23.47], [3.803, 3.512, 21.705], [2.049, 0.741, 23.47], [0.296, 0.793, 21.514], [3.99, 3.594, 13.144], [8.277, 1.048, 16.166], [7.295, 7.288, 23.104], [3.605, 7.163, 17.375], [7.276, 4.75, 15.825], [2.048, 9.875, 21.998], [3.864, 6.018, 19.298], [9.306, 3.459, 18.014], [5.549, 7.161, 19.093], [2.076, 4.73, 19.879], [5.584, 9.918, 19.825], [9.059, 10.039, 19.782], [3.806, 0.793, 21.516], [2.048, 8.431, 23.526], [3.874, 0.4, 19.444], [9.818, 1.489, 17.434], [7.296, 0.794, 21.517], [0.301, 3.513, 21.703], [5.546, 8.435, 23.532], [2.052, 4.627, 21.992], [9.049, 5.99, 23.472], [5.551, 3.188, 23.518], [10.064, 8.704, 17.014], [2.578, 7.603, 14.434], [4.565, 2.158, 19.174], [6.486, 1.123, 17.283], [8.087, 8.945, 14.507], [8.417, 3.037, 15.942], [0.439, 7.406, 17.831], [8.697, 5.592, 14.266], [8.607, 9.683, 17.211], [6.082, 5.46, 17.403], [2.289, 8.33, 17.958], [7.145, 10.078, 11.673], [5.637, 3.136, 13.743], [5.385, 7.16, 17.191], [3.49, 9.872, 17.669], [4.057, 1.642, 16.478], [2.119, 3.638, 18.426], [9.854, 6.134, 15.574], [2.894, 2.6, 11.54]]}, "structure_after_r2SCAN": {"cell_angstrom": [10.5, 10.5, 29.0], "elements": "O O Si O O O O O O Si Si O Si Si Si O O O Si O O O Si O O O Si Si O O Si O O O Si O Si O O Si O O O O O Si O Si O Si Si O O Si Si Si O O O O O Si O O O O Si Si O O O O Hf O O Hf Hf O O Hf O O O Hf O O O O O O O O O Hf O O O Hf Hf O O Hf O Hf O O Hf O Hf O Hf O O O Hf O Hf Hf O O O O O Hf Hf O Hf Hf Hf Hf O O O O O O Hf O O O O Hf O O Al O O O Hg O O O O O Al O Al Al O O Al Al Hg", "tags": "0111101110000010111110111110000101101110001000100110001101101110110101012112212111112221121122221122211112222121211112222211211211111122112222221111111111111111111", "positions_angstrom": [[4.499, 5.243, 8.292], [2.131, 2.543, 9.728], [5.783, 6.907, 13.996], [5.835, 1.515, 12.738], [1.386, 8.33, 10.922], [5.368, 9.921, 8.122], [7.046, 6.946, 12.974], [9.393, 0.08, 10.269], [1.051, 5.322, 14.908], [0.792, 3.009, 8.943], [7.914, 2.068, 6.668], [8.447, 5.785, 8.802], [2.76, 0.124, 5.928], [0.438, 2.083, 6.158], [7.787, 6.491, 10.075], [2.792, 8.955, 5.514], [0.474, 7.0, 12.964], [8.172, 8.072, 9.98], [1.65, 6.229, 13.765], [8.379, 5.638, 11.346], [9.422, 8.727, 12.087], [0.823, 3.657, 5.773], [3.007, 8.403, 10.84], [5.999, 1.202, 10.105], [3.416, 9.957, 14.822], [8.13, 1.941, 11.544], [0.41, 0.612, 13.64], [3.788, 9.513, 8.316], [1.086, 4.467, 8.224], [6.609, 2.054, 5.663], [2.963, 7.455, 6.345], [6.176, 6.396, 9.991], [4.731, 3.863, 6.038], [2.067, 1.476, 18.19], [4.666, 5.87, 9.79], [4.02, 1.155, 5.509], [3.887, 4.914, 12.45], [1.074, 9.659, 13.174], [3.574, 8.774, 12.298], [8.201, 5.135, 7.345], [9.337, 1.757, 5.915], [6.716, 5.608, 6.776], [0.199, 1.452, 12.202], [8.079, 3.522, 7.372], [2.84, 0.066, 7.547], [6.01, 0.874, 8.538], [4.378, 4.72, 10.912], [5.057, 2.26, 6.196], [9.622, 5.495, 6.574], [9.601, 1.564, 10.982], [6.763, 1.044, 11.544], [3.342, 8.028, 7.822], [1.396, 0.926, 5.468], [5.08, 5.308, 6.763], [0.491, 8.444, 12.278], [7.821, 5.466, 12.859], [7.493, 1.018, 7.859], [1.434, 1.296, 14.661], [4.69, 5.992, 13.277], [1.676, 6.366, 6.362], [3.642, 7.033, 10.262], [3.524, 8.661, 13.909], [10.03, 2.744, 9.944], [4.261, 6.503, 5.965], [3.453, 9.618, 9.885], [6.792, 4.255, 13.162], [0.707, 5.04, 6.712], [8.519, 9.347, 10.908], [0.707, 1.94, 7.74], [2.35, 5.345, 12.574], [5.08, 1.998, 7.809], [6.956, -0.273, 14.798], [9.268, 4.072, 21.788], [5.65, 4.243, 19.685], [2.402, 6.782, 19.494], [4.016, 1.485, 22.894], [7.516, 1.486, 22.896], [8.305, 7.044, 18.648], [5.765, 5.434, 23.269], [5.361, 10.136, 16.065], [2.201, 9.529, 19.591], [5.094, 8.325, 14.299], [7.496, 3.37, 17.964], [7.528, 8.796, 18.725], [0.512, 8.209, 21.512], [9.269, 2.63, 23.318], [4.016, 8.208, 21.509], [5.888, 3.139, 15.408], [9.491, 0.313, 14.303], [4.02, 5.486, 21.31], [9.102, 5.103, 16.749], [9.886, 7.567, 15.458], [7.51, 8.207, 21.511], [9.261, 9.321, 21.795], [7.514, 5.488, 21.31], [9.262, 0.186, 23.268], [0.839, 4.063, 17.737], [0.68, 5.611, 19.187], [5.764, 9.324, 21.798], [7.521, 2.958, 21.502], [2.265, 2.628, 23.312], [0.282, 0.346, 19.11], [9.87, 2.0, 19.468], [2.334, 0.515, 16.332], [9.344, 4.602, 19.52], [0.516, 5.489, 21.309], [5.769, 4.074, 21.787], [5.765, 0.189, 23.275], [0.513, 6.731, 22.898], [6.207, 8.54, 17.035], [4.015, 6.732, 22.898], [1.146, 9.47, 17.144], [9.26, 7.876, 23.323], [3.783, 3.976, 17.696], [7.358, 5.285, 19.115], [6.326, 6.377, 15.382], [5.471, 2.788, 17.588], [0.514, 1.485, 22.892], [2.264, 5.432, 23.265], [4.019, 2.956, 21.5], [2.264, 0.186, 23.265], [0.512, 0.237, 21.309], [4.028, 3.414, 13.106], [8.421, 0.76, 16.005], [7.511, 6.732, 22.899], [3.771, 6.916, 17.426], [7.421, 4.446, 15.805], [2.264, 9.32, 21.793], [4.064, 5.598, 19.156], [9.527, 3.079, 17.83], [5.778, 6.78, 19.061], [2.272, 4.245, 19.711], [5.766, 9.498, 19.633], [9.311, 9.525, 19.59], [4.022, 0.237, 21.311], [2.264, 7.875, 23.321], [4.091, -0.011, 19.266], [10.059, 1.158, 17.185], [7.512, 0.238, 21.312], [0.516, 2.958, 21.498], [5.761, 7.879, 23.327], [2.268, 4.072, 21.787], [9.265, 5.434, 23.267], [5.767, 2.632, 23.313], [10.222, 8.386, 16.995], [2.611, 7.407, 14.345], [4.76, 1.751, 19.043], [6.618, 0.867, 17.082], [8.265, 8.597, 14.566], [8.591, 2.729, 15.758], [0.653, 7.16, 17.854], [8.781, 5.345, 14.156], [8.75, 9.383, 17.08], [6.172, 5.162, 17.304], [2.397, 8.085, 18.151], [7.184, 9.964, 11.575], [5.692, 2.948, 13.695], [5.541, 6.895, 17.169], [3.674, 9.593, 17.442], [4.161, 1.379, 16.357], [2.314, 3.226, 18.265], [9.985, 5.814, 15.431], [2.841, 2.495, 11.567]]}, "run_times": ["melt and quench of 2 cells with the learned potential PET-MAD, 64 runs (163 atoms): 2,232 to 5,127 s each on 4 vCPUs (AMD EPYC, Intel Xeon).", "r²SCAN relaxation, 123 runs (163 atoms): 96 to 1,731 s each on 16 vCPUs (AMD EPYC, Intel Xeon).", "HSE06 single point, 3 runs (163 atoms): 412 to 767 s each on 16 vCPUs (AMD EPYC, Intel Xeon)."]}